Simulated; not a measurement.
{"formula": "CsSrCrO4", "space_group": "P2_1/m", "property": "orbital make-up of the electronic states", "method": {"name": "r²SCAN+U (U = 1 eV on Cr), with Löwdin's projections of the states", "program": "our DFT code", "known_error": "In our tests on eleven compounds of Cr to Ni, VASP's U, which acts on other orbitals than our DFT code's, gave the d states 1 to 9 points more of the valence edge, in one made the lowest empty state another band's, and moved the d states' centre up by up to 0.4 eV and the anion's p down by up to 0.6 in the five where those were compared, while another choice of orbitals often changes a share by 10 to 60% of itself."}, "notes": ["Our DFT code projects the states on free atoms' orbitals, made orthogonal by Löwdin's method, and our own script averages over energy, so counts and shares are approximate.", "A shell's centre is the mean energy of the middle 80% of its filled states, over all its element's atoms, and its marks are the means around their 10% and 90% points. Its count includes its share of the bonds, so a formally empty shell has one too.", "What a shell has below the lowest energy that is counted, as in the 2s bands of N, O and F, is left out, so its count can be short.", "Energies are from the valence-band top, and states are counted down to −12 eV, or −17 for Cs 5p. A shell may have gaps between its marks, so its centre is a mean and needn't be a level. Weight in a distant band can pull a mark far out, and the centre too.", "The U lowers the filled states of the shell that it acts on and raises the empty ones, so these figures depend on its size.", "The shares of the highest filled and the lowest empty state are means over any states that are degenerate with them. Those within 0.3 eV can differ, since a flatter band nearby can outweigh that state.", "The rest of the states lies in shells that aren't named, such as most elements' outer s, or in no orbital, as between the atoms. Most metals' empty p shells aren't projected on, so their neighbours' counts and shares take in part of that weight.", "The empty d shell of Sr is projected on for the shares, and not for the counts.", "The empty d shell of Cs isn't projected on, so the other atoms' shares take in part of that weight.", "The d shell of Sr is wide enough to take in part of the neighbours' states, so its weight in the filled states can be too high.", "These states are calculated without spin–orbit coupling, which would split Cs 5p.", "The remaining notes are on the crystal's structure and ground state.", "r²SCAN+U can choose the wrong magnetic order, or give one to a crystal that really has none."], "caution": "The crystal's structure or ground state is in some doubt; see the notes after the results.", "values": {"filled_shells": {"Cs 5p": {"electrons_per_atom": 5.9, "centre_eV": -8.77, "lower_mark_eV": -9.0, "upper_mark_eV": -8.1}, "Cr 3d": {"electrons_per_atom": 4.0, "centre_eV": -5.04, "lower_mark_eV": -5.7, "upper_mark_eV": -1.8}, "O 2p": {"electrons_per_atom": 5.0, "centre_eV": -3.97, "lower_mark_eV": -5.4, "upper_mark_eV": -2.7}}, "shares_within_0.3_eV_of_the_valence_band_top_percent": {"O 2p": 46, "Cr 3d": 46, "Sr 4d": 2, "the rest": 5}, "shares_within_0.3_eV_of_the_conduction_band_bottom_percent": {"Cr 3d": 56, "O 2p": 35, "Sr 4d": 2, "the rest": 6}, "shares_of_the_highest_filled_state_percent": {"O 2p": 51, "Cr 3d": 44, "Sr 4d": 1, "the rest": 4}, "shares_of_the_lowest_empty_state_percent": {"Cr 3d": 56, "O 2p": 30, "Sr 4d": 3, "the rest": 11}, "other_spins_edge_below_the_valence_band_top_eV": 2.47, "other_spins_edge_above_the_conduction_band_bottom_eV": 0.8, "top_and_bottom_have_opposite_spins": false}, "structure": {"cell": {"a": 6.073, "b": 5.907, "c": 7.981, "beta": 106.82}, "sites": [["Cs", "2e", 0.2057, 0.25, 0.4319], ["Sr", "2e", 0.2735, 0.25, 0.9514], ["Cr", "2e", 0.729, 0.25, 0.8327], ["O", "2e", 0.9066, 0.25, 0.7032], ["O", "2e", 0.9069, 0.25, 0.0405], ["O", "4f", 0.4519, 0.5239, 0.1925]], "relaxed_in": "r²SCAN+U (U = 1 eV on Cr)", "starting_structure": "a calculated one from the Alexandria database"}, "ground_state": {"method": "r²SCAN+U", "program": "our DFT code", "energy_above_hull_meV_per_atom": 54, "magnetic_order": "ferromagnetic", "kind_of_order_is_decided_in_this_method": false}, "notes_on_the_results": {"notes": ["The highest energy at which Cs 5p holds most of the states is −8.42 eV, and the next band begins 2.50 eV above that.", "The remaining notes are on the crystal's structure and ground state.", "The magnetic order is undecided, since the lowest states are too close to rank with confidence.", "The electrons with a U may settle in several states, and this is the lowest that a search found in this cell.", "In our tests on oxides of tetravalent or pentavalent Cr, so narrow a gap in r²SCAN with a U was typically a quarter of HSE06's. So it may be several times too narrow, though the only one that we could set against measurement was too wide."]}, "run_times": {"this_property": ["Our DFT code, r²SCAN+U single point with density of states, 2 runs (14 atoms, 100 k-points, 800-point k-mesh for the density of states, spin-polarised): 1.8 to 2.2 min each on 16 vCPUs (Intel Xeon).", "Of these, the runs added for the analysis of the shells (methods run: r²SCAN+U) used 35 vCPU-minutes.", "Of these, the runs added for the analysis of the band edges (methods run: r²SCAN+U) used 29 vCPU-minutes.", "A calculation may also rest on runs that weren't added for it."]}}